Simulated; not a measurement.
{"formula": "NiSbF", "space_group": "Pmn2_1", "property": "Mössbauer parameters", "of": {"nucleus": "121Sb"}, "method": {"name": "r²SCAN", "program": "dft", "known_error": "In our tests its isomer shifts missed 16 measured ones by 0.5 mm/s on average, and its quadrupole couplings missed 83 measured ones of various elements, three of them Sb's, by 10% in the median."}, "notes": ["The parameters are for atoms at rest. Velocities are for the γ ray of 37.13 keV. The coupling is eQVzz, for the ground level's tabulated quadrupole moment Q of −543 mb (Stone, IAEA, INDC(NDS)-0833, 2021).", "The hyperfine field rests on the calculated magnetic order, leaves out its orbital and dipolar parts, and isn't given as a value. At Sb in Pd₂MnSb it was 15% too large (Phys. Rev. C 13, OSTI 7362589).", "The isomer shift is against InSb, from the density at the nucleus by a straight line that is fitted to the measured shifts of 16 sites. In our tests that line put InSb itself at +0.47 mm/s, and not at zero. How well it ranks similar crystals hasn't been tested.", "Spin–orbit coupling is left out, which can move the gradients at and beside Sb. In our tests it moved some heavy elements' by next to nothing, and Bi's in Bi₂Se₃ by over half.", "The gradients are those of the magnetic state, whose order, uneven filling of the orbitals or slight distortion can give a site a gradient or an asymmetry that the structure's symmetry forbids.", "The remaining notes are on the crystal's structure and ground state.", "Without a U, r²SCAN can turn an insulating oxide or halide with moments into a metal.", "r²SCAN can give a metal moments that are too large, or that the real one lacks, and can choose the wrong order."], "caution": "The crystal's structure or ground state is in some doubt; see the notes after the results.", "structure": {"cell": {"a": 3.547, "b": 6.05, "c": 4.73}, "sites": [["Ni", "2a", 0, 0.1865, 0], ["Sb", "2a", 0, 0.5724, 0.2392], ["F", "2a", 0, 0.946, 0.7081]], "relaxed_in": "r²SCAN", "starting_structure": "a calculated one from the Open Quantum Materials Database"}, "values": {"sites": {"Sb": {"isomer_shift_mm_per_s": -1.75, "quadrupole_coupling_mm_per_s": 14.46, "Vzz_1e21_V_per_m2": -33.0, "asymmetry": 0.42, "Vzz_axis": "at 15° to its shortest bond (to Ni)", "contact_hyperfine_field_T": null}}}, "ground_state": {"method": "r²SCAN", "program": "dft", "energy_above_hull_meV_per_atom": 446, "magnetic_order": "antiferromagnetic"}, "notes_on_the_results": {"notes": ["At Sb the calculation gives a contact hyperfine field of size 71.7 T.", "By Löwdin's projections, Sb's valence shell holds 1.76 s and 3.33 p electrons, of which the p orbital along the axis of Vzz holds 1.33 electrons, and the two across it 1.00 each on average. These counts move charge from anions to cations, so they compare only between sites with like neighbours, and to about 0.03 electron. In our tests such counts followed large changes of a gradient, but not always those of about 10%. In a few test crystals an s electron was worth about −19 mm/s of shift, and a p electron +1.", "The remaining notes are on the crystal's structure and ground state.", "The crystal's relaxation moved far from the starting structure."]}, "run_times": {"this_property": ["r²SCAN single point with electric field gradients, 2 runs (6 atoms, spin-polarised): 2.2 min (1,820 k-points) and 2.4 min (3,900 k-points) on 16 vCPUs (AMD EPYC).", "r²SCAN single point (6 atoms, 840 k-points, spin-polarised): 39 s on 16 vCPUs (AMD EPYC).", "Together these used 84 vCPU-minutes."]}}